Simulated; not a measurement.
{"formula": "BaMnS3", "space_group": "Pnma", "property": "altermagnetism and spin splitting", "method": {"name": "r²SCAN", "program": "dft", "known_error": "Its classing of a given order agreed with a second analysis for all 137 antiferromagnets in our tests, so it is as sure as the calculated order and structure."}, "notes": ["The remaining notes are on the crystal's structure and ground state.", "r²SCAN can choose the wrong magnetic order, or give one to a crystal that really has none."], "caution": "The crystal's structure or ground state is in some doubt; see the notes after the results.", "structure": {"cell": {"a": 5.861, "b": 6.699, "c": 11.489}, "sites": [["Ba", "4c", 0.2414, 0.25, 0.0855], ["Mn", "4c", 0.0651, 0.25, 0.7502], ["S", "4c", 0.32, 0.25, 0.5905], ["S", "8d", 0.1811, 0.5131, 0.3308]], "relaxed_in": "r²SCAN", "starting_structure": "a calculated one from the Open Quantum Materials Database"}, "values": {"is_altermagnet": false, "largest_spin_moment_within_a_sphere_μB": 2.92, "best_other_order_less_best_altermagnet_meV_per_magnetic_atom": -4.7}, "ground_state": {"method": "r²SCAN", "program": "dft", "energy_above_hull_meV_per_atom": 0, "magnetic_order": "antiferromagnetic"}, "notes_on_the_results": {"notes": ["In the calculated order, spins are opposed in all of the Mn–Mn pairs at 2.93 Å. The real crystal's pattern can be another.", "It isn't an altermagnet, since a translation takes one spin's atoms to the other's, which makes the two spins' bands the same at every k-point. Of the orders that were searched, the best altermagnet lies 4.7 meV per Mn higher. That compares the best order of each sort on the structure and k-points of the search's rougher runs, and so leaves out what each gains by relaxing. The two oppose about the same shares of the near pairs of spins, so a list of orders by those shares may show them as one.", "The remaining notes are on the crystal's structure and ground state.", "Without a U, the gap in r²SCAN of a compound with moments on an open d shell can be several times too narrow."]}}